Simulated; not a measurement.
{"formula": "Sc2In2N", "space_group": "R-3m", "property": "phonon-limited electrical resistivity", "method": {"name": "Harmonic phonons and their coupling to the electrons by linear response in r²SCAN, without spin–orbit coupling, and then the Boltzmann equation, whose result our own script scales to the converged plasma energy", "program": "dft", "known_error": "In our tests it gave 0.35 to 1.6 times the measured resistivities of 37 compounds, and typically 0.85 times."}, "notes": ["The mesh of phonons stands for a supercell 13 Å wide. The electrons' smearing of 0.4 eV, with which the phonons were calculated, can hide a weak charge-density wave. For the sums over the Fermi surface, the phonons and their coupling were interpolated onto a much denser mesh.", "The resistivity that is given without an axis is the inverse of the conductivity's mean over directions, the mean free path is a mean too, and the plasma energy a root mean square.", "The wire is a square one along the best of three directions at right angles, whose walls scatter every electron diffusely. Wires in other directions may differ: in our two tests on cubic metals, they gave up to 7% more in NiAl, and about twice as much in ReO₃.", "Spin fluctuations are left out, and if they are strong here they would add to the resistivity.", "In our tests on 20 superconductors, λ in r²SCAN was typically 1.5 times the value inferred from experiment."], "caution": "Some of these results are doubtful; see the notes after them.", "values": {"resistivity_300K_microohm_cm": 22, "resistivity_by_axis_300K_microohm_cm": {"a": 16, "c": 86}, "resistivity_rise_300K_percent_per_K": 0.38, "resistivity_77K_microohm_cm": 3.5, "resistivity_of_8nm_wire_along_best_of_three_axes_300K_microohm_cm": 24, "current_weighted_mean_free_path_300K_nm": 6.6, "drude_lifetime_300K_fs": 8.8, "electronic_thermal_conductivity_by_wiedemann_franz_300K_W_per_m_K": 33, "plasma_energy_eV": 5.0, "plasma_energy_by_axis_eV": {"a": 5.9, "c": 2.5}, "root_mean_square_fermi_speed_1e6_m_per_s": 0.57, "states_of_both_spins_at_fermi_level_per_eV_per_atom": 0.57, "electron_phonon_coupling_lambda": 0.47, "transport_electron_phonon_coupling": 0.53, "phonon_energy_below_which_half_of_the_transport_coupling_lies_meV": 12, "phonon_energy_below_which_half_of_the_resistivity_at_77K_lies_meV": 9.1}, "structure": {"cell": {"a": 3.291, "c": 30.354}, "sites": [["Sc", "6c", 0, 0, 0.2945], ["In", "6c", 0, 0, 0.4537], ["N", "3a", 0, 0, 0]], "relaxed_in": "r²SCAN", "starting_structure": "a calculated one from the Alexandria database"}, "ground_state": {"method": "r²SCAN", "program": "dft", "energy_above_hull_meV_per_atom": 105, "magnetic_order": "none"}, "notes_on_the_results": {"notes": ["In μΩ cm, the resistivity is 1207 times the transport coupling, λ_tr, over the square of the plasma energy in eV, times 0.93 for how fully 300 K excites the phonons, and times 0.94 for the rest: the current favours the states that scatter least, and the bands change within kT of the Fermi level. The rise with temperature and the value at 77 K are by Ziman's formula, which at 77 K lay 10 to 80% above the full Boltzmann equation in our tests.", "The mean free path isn't scaled to the converged plasma energy, and its convergence with the mesh for the Fermi surface wasn't checked. With an eighth of the points on the mesh for the Fermi surface, the resistivity comes out within 1%, and the wire's differs by 1%. The full mesh's density of states is within 3% of the converged one. The phonons' own mesh wasn't refined. At q = (0, 0, 1.5) and q = (0.5, 0, 0.5) in the reciprocal axes of the cell that is given, where a distortion would double the primitive cell, the phonons are merely interpolated, so an instability there could be missed.", "The remaining notes are on the crystal's structure and ground state.", "The crystal's relaxation began in space group C2/m with 5 atoms in the primitive cell, and ended within 0.03 Å of the higher symmetry of space group R-3m."]}, "run_times": {"this_property": ["r²SCAN single point, 2 runs (5 atoms): 3 s (98 k-points) and 10 s (1,024 k-points) on 4 vCPUs.", "r²SCAN relaxation (5 atoms, 432 k-points, 3 steps): 10 s on 4 vCPUs (Intel Xeon 6975P-C).", "r²SCAN DFPT electron–phonon coupling with its ground state, Boltzmann resistivity and Eliashberg equations (5 atoms, 432 k-points, 16-point q-mesh, 8,192-point fine k- and q-mesh): 15 min on 16 vCPUs (AMD EPYC).", "Together these used 4.0 vCPU-hours."]}}